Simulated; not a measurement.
{"formula": "PbS", "space_group": "P2_1/m", "property": "band gap", "method": {"name": "HSE06, without phonons or spin–orbit coupling, but for the values that name the coupling", "program": "dft", "known_error": "In our tests on 150 semiconductors to which it gave 1 to 4 eV, HSE06 missed the measured gap by 0.3 eV on average, and was up to about 1 eV too narrow in ionic ones."}, "notes": ["HSE06's band edges were sought on its k-mesh, at points where the ground state's bands lie at or near their edges, and where its own levels pointed to a narrower gap. So a place that symmetry doesn't fix is usually taken from those bands, and is only rough.", "The change that spin–orbit coupling makes to the gap is from HSE06 made self-consistent with it.", "In our tests on 16 gaps under 4 eV, HSE06 with the coupling was 0.2 eV narrower than measured on average, and it can be 1 eV narrower in an ionic crystal.", "Coordinates of k are in the reciprocal axes of the conventional cell."], "values": {"band_gap_eV": 1.23, "gap_type": "indirect", "valence_top_at": "near k = (0.4, 0, −0.24)", "conduction_bottom_at": "zone-boundary point k = (0.5, 0, 0)", "least_direct_gap_eV": 1.36, "least_direct_gap_at": "near k = (0.43, 0, −0.16)", "band_gap_with_spin_orbit_eV": 1.12, "least_direct_gap_with_spin_orbit_eV": 1.23}, "measured": ["Measured on PbS (Fm-3m): band gap 0.4 eV (298 K).", "Measured on PbS (cubic, Fm-3m): band gap 0.41 eV (298 K).", "Measured on PbS (phase not stated): band gap 0.4 eV (195 K).", "Measured on PbS (rocksalt, Fm-3m): smallest direct gap 0.41 eV (300 K, direct)."], "structure": {"cell": {"a": 5.869, "b": 3.979, "c": 9.98, "beta": 88.99}, "sites": [["Pb", "2e", 0.2372, 0.25, 0.1182], ["Pb", "2e", 0.7607, 0.25, 0.394], ["S", "2e", 0.0674, 0.25, 0.8452], ["S", "2e", 0.2476, 0.25, 0.4156]], "relaxed_in": "r²SCAN+rVV10", "starting_structure": "a calculated one from the Open Quantum Materials Database"}, "ground_state": {"method": "r²SCAN+rVV10", "program": "dft", "energy_above_hull_meV_per_atom": 98, "band_gap_eV": 0.92, "band_gap_with_spin_orbit_eV": 0.82, "magnetic_order": "none"}, "notes_on_the_results": {"notes": ["At their nearest, the two edges' k-points lie 0.19 Å⁻¹ apart.", "The remaining notes are on the crystal's structure and ground state.", "The crystal lies 98 meV per atom above another structure of this formula, a measured one (COD 9013402) in space group Fm-3m."]}, "run_times": {"this_property": ["HSE06 single point with band energies, 2 runs (8 atoms): 5 s (18 k-points, bands at 3 k-points) and 25 s (72 k-points, bands at 6 k-points) on 16 vCPUs.", "HSE06+SOC single point with band energies (8 atoms, 18 k-points, bands at 3 k-points): 49 s on 16 vCPUs (Intel Xeon).", "Together these used 21 vCPU-minutes."]}}